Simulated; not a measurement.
{"formula": "Cs6OBr4", "space_group": "R-3c", "property": "band gap", "method": {"name": "HSE06, without phonons or spin–orbit coupling, but for the values that name the coupling", "program": "dft", "known_error": "In our tests on 150 semiconductors to which it gave 1 to 4 eV, HSE06 missed the measured gap by 0.3 eV on average, and was up to about 1 eV too narrow in ionic ones."}, "values": {"band_gap_eV": 3.14, "gap_type": "direct", "valence_top_at": "Γ", "conduction_bottom_at": "Γ", "least_direct_gap_eV": 3.14, "band_gap_with_spin_orbit_eV": 3.14}, "structure": {"cell": {"a": 13.503, "c": 17.345}, "sites": [["Cs", "36f", 0.0284, 0.1851, 0.4041], ["O", "6b", 0, 0, 0], ["Br", "6a", 0, 0, 0.25], ["Br", "18e", 0.3761, 0, 0.25]], "relaxed_in": "r²SCAN+rVV10", "starting_structure": "a calculated one from the Materials Project"}, "ground_state": {"method": "r²SCAN+rVV10", "program": "dft", "energy_above_hull_meV_per_atom": 12, "band_gap_eV": 2.31, "magnetic_order": "none"}, "notes_on_the_results": {"notes": ["Spin–orbit coupling doesn't change the gap in r²SCAN on this structure, and so is taken not to change HSE06's."]}, "run_times": {"this_property": ["HSE06 single point (22 atoms, 2×2×2 k-mesh): 14 s on 32 vCPUs (AMD EPYC).", "r²SCAN single point, 2 runs (22 atoms): 38 s (54 k-points) and 39 s (3×3×3 k-mesh) on 4 vCPUs (Intel Xeon).", "r²SCAN single point with band energies, 2 runs (22 atoms, 3×3×3 k-mesh): 13 s (bands at 24 k-points) and 13 s (bands at 9 k-points) on 16 vCPUs (Intel Xeon).", "r²SCAN+SOC single point with band energies (22 atoms, 3×3×3 k-mesh, with a search for the band edges over many further k-points): 48 s on 16 vCPUs (Intel Xeon).", "Together these used 32 vCPU-minutes.", "Of these, the runs added for a study of the band edges with spin–orbit coupling (methods run: r²SCAN, r²SCAN+SOC) used 25 vCPU-minutes.", "A calculation may also rest on runs that weren't added for it."]}}